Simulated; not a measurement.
{"formula": "Sm2Ta2O7Cl2", "space_group": "C2/m", "property": "surface energy and band edges", "of": {"face": "(0 0 1)", "termination": "half a plane of O, with Cl at 0.41 Å beneath it as cut"}, "method": {"name": "r²SCAN on a slab, with HSE06 for the band edges that are marked so", "program": "our DFT code", "known_error": "In our tests on ten faces, ionisation energies were on average 0.4 eV off in HSE06 and 0.8 in r²SCAN, and up to 1.1 and 1.7 too low (MgO), and seven faces' affinities 0.3 and 0.4 eV off on average, and up to 0.9 and 1.2; the surface energy is untested."}, "notes": ["The band edges are the crystal's own, and leave out the face's states in the gap.", "The cut leaves half of one plane on each side, and a face that ends in a whole plane can have very different values.", "The cut breaks 6.7 Sm–Cl (2.86 Å) and 3.3 Ta–O (1.90 Å) bonds per nm², for the two new faces together.", "The band edges leave out the 4f levels of Sm, which may really lie in the gap and set the ionisation energy or the affinity.", "The slab is bare and stoichiometric. A learned potential (PET-OMat) chose its cut and starting positions, from which r²SCAN relaxed it, with its middle held. A reconstruction may have been missed.", "The values leave out spin–orbit coupling.", "The remaining notes are on the crystal's structure and ground state.", "Sm is calculated as trivalent, with its 4f electrons held in the core, so their moment and levels are left out. Its PAW file is pslibrary's, regenerated with an added f projector that was set by agreement with VASP.", "Sm's empty 4f level may really lie below the conduction band, and narrow the gap.", "The gap in r²SCAN is usually too narrow, unless a real 4f level lies inside it.", "The ground state's values with spin–orbit coupling are our DFT code's without it, plus the changes that VASP finds in r²SCAN, since our DFT code can't add it with our PAW files that hold 4f electrons in the core."], "structure": {"cell": {"a": 15.309, "b": 3.902, "c": 6.87, "beta": 113.84}, "sites": [["Sm", "4i", 0.3071, 0, 0.3369], ["Ta", "4i", 0.0348, 0, 0.2994], ["O", "2a", 0, 0, 0], ["O", "4i", 0.0819, 0, 0.6547], ["O", "4i", 0.1761, 0, 0.4333], ["O", "4i", 0.4532, 0, 0.6592], ["Cl", "4i", 0.3211, 0, 0.9342]], "relaxed_in": "r²SCAN", "starting_structure": "a calculated one from the Materials Project", "slab": {"atoms": 78, "thickness_A": 18.9, "surface_cell": {"a": 7.8, "b": 7.9, "gamma": 75.7}}}, "values": {"surface_energy_J_per_m2": 0.98, "ionisation_energy_eV": 8.86, "electron_affinity_eV": 5.14, "ionisation_energy_hse06_eV": 9.53, "electron_affinity_hse06_eV": 4.86, "gap_at_face_eV": 3.36, "filled_surface_states_above_valence_top_eV": 0.36, "tensile_surface_stress_averaged_over_directions_N_per_m": 0.3, "outer_atoms_move_out_from_slab_middle_A": {"O": 0.04}}, "ground_state": {"method": "r²SCAN", "program": "our DFT code", "energy_above_hull_meV_per_atom": 0, "magnetic_order_without_4f_moments": "none"}, "notes_on_the_results": {"notes": ["Another cut of this face gives 1.28 J/m²."]}, "run_times": {"this_property": ["The learned potential PET-OMat, first guess at the structure, which DFT may not use (13 atoms): 7 s on 4 vCPUs (Intel Xeon).", "The learned potential PET-OMat, screening and relaxations of candidate slabs, 3 runs (at most 128 atoms): from 54 s (1 face) to 6.7 min (13 faces) on 16 vCPUs, summing to 9.4 min.", "Our DFT code, r²SCAN relaxation in a fixed cell, 8 runs (cell with vacuum): from 21 s (26 atoms, 15 k-points, 7 steps) to 2.5 min (117 atoms, 6 k-points, 9 steps) on 16 vCPUs (Intel Xeon), summing to 7.7 min.", "Our DFT code, r²SCAN single point, 7 runs: from 14 s (13 atoms, 72 k-points) to 44 s (26 atoms, 18 k-points, cell with vacuum) on 4 vCPUs (Intel Xeon), summing to 3.1 min.", "Our DFT code, r²SCAN single point, 9 runs: from 8 s (26 atoms, 36 k-points) to 70 s (117 atoms, 6 k-points, cell with vacuum) on 16 vCPUs (Intel Xeon), summing to 4.9 min.", "Our DFT code, r²SCAN single point with band energies, 4 runs (cell with vacuum): from 55 s (39 atoms, 18 k-points, bands at 26 k-points) to 2.2 min (117 atoms, 6 k-points, bands at 17 k-points) on 16 vCPUs (Intel Xeon), summing to 5.7 min.", "Our DFT code, r²SCAN single point with band energies, 2 runs (13 atoms, bands at 1 k-point): 9 s (36 k-points) and 10 s (48 k-points) on 4 vCPUs (Intel Xeon).", "Our DFT code, HSE06 single point with band energies (13 atoms, 36 k-points, bands at 4 k-points): 1.7 min on 16 vCPUs (Intel Xeon).", "Our DFT code, HSE06 single point, 4 runs (cell with vacuum): from 5.1 min (26 atoms, 8 k-points) to 69 min (78 atoms, 2 k-points) on 16 vCPUs (Intel Xeon), summing to 1.8 h.", "Together these used 36 vCPU-hours.", "These runs were for 4 cuts of its faces together."]}}